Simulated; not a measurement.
{"what": "The passage of one Pd atom through monolayer 1T-HfS₂ with two S vacancies, one in each face and as close as they can be.", "series": ["Metals through monolayer 1T-HfS₂ with two S vacancies, one in each face and as close as they can be (the metal changes)", "Pd through openings in monolayer 1T-HfS₂ (the opening changes)", "Pd through sheets with two chalcogen vacancies, one in each face and as close as they can be (the sheet changes)"], "method": "Plane-wave PAW DFT in our DFT code, with a smooth cutoff about 390 eV, Gaussian smearing of 0.01 eV, a dipole correction and a search for lower electronic states at each minimum and top. Structures, and every value that names no other method, are from r²SCAN+rVV10 on Γ alone, at its own lattice constant. The values of HSE06+rVV10, rev-vdW-DF2, RPBE are single points at those structures, and not their own minima or saddles. HSE06's rVV10 has our DFT code's own fitted damping. RPBE has no dispersion. Each value under energies includes the change that r²SCAN+rVV10 gave on a Γ-centred 3×3 k-mesh. The periodic cell is neutral, with one guest, and the sheet free-standing, with no substrate, metal film or field. Energies are static, with no zero-point or thermal terms, and with collinear spin and no spin–orbit coupling.", "search": "The learned potential PET-MAD-S 1.6 proposed the structures: it dropped the atom on up to ten spots of each face (or of one, where they're alike) and put it at 16 random places in the sheet, all within 3.4 Å of the defect's middle, and relaxed 6 ways through, of which 2 had their minima relaxed in DFT. The minima and tops given here were then relaxed in r²SCAN+rVV10, with every atom free and the cell fixed, the tops by a climbing elastic band. The atom was also dropped into the widest channel in r²SCAN+rVV10 itself. The path is the lowest over all those hops, which may be joined through copies by symmetry. Hops that looked far lower than the highest weren't climbed. No path was tried on which the atom stays behind in place of one of the sheet's, so a lower route may exist.", "lab_check": "The barriers are unchecked, as we found no measured one for a metal's passage through a known opening. Against related measurements, mostly on supported sheets or bulk crystals, r²SCAN+rVV10 missed two of our marks. Taking a top under the free atom's energy plus 0.3 eV as passable, it gave 4 of 5 reported outcomes (3 of them inferred with DFT's help), but not the only one that was blocked, Au at bilayer silica. For K on graphene it gave a binding 46% (0.46 eV) stronger, and a height just over 7% lower, than those on graphite, against marks of 25% and 7%. It met our marks on 6 bond lengths in graphene's holes (1.2% off on average; 4 are EXAFS fits of N-doped carbon powders) and on adatoms' sites and magnetism (5 of 6 right, but not Co's site).", "known_errors": "The search can miss a lower path or minimum. A second one, with other random starts and twice the effort, moved 5 of 58 random cases' barriers by over 0.1 eV: one down by 0.4 eV (53%), and four up by 8 to 14%. Another learned potential led DFT to a barrier over 0.1 eV lower in 2 of 27 (by 4 to 5%), and to such a deeper minimum in 1 of 28 (by 7% of its binding). Cells about twice as large moved 10 barriers by 0.05 eV on average (1.5% of their mean, but 45% of the smallest), and their binding energies by up to 7%, though the cases that depend most on the k-mesh weren't among them. In 4 cases VASP, on the same structures, differed by up to 0.02 eV in the barrier (at most 8%) and up to 0.13 eV in the binding energy (29% of that one).", "definitions": "A minimum counts if the guest has pulled none of the sheet's atoms from its place and lies within 4.2 Å of the defect's axis, or else only where no other was found. A landing is the lowest such one that an atom dropped from that side relaxed into, which can lie within the sheet, or at which the proposed paths stopped at over 1.9 Å from the middle on that side, if the way from there has the same top. A barrier is the path's top over that landing, so it leaves out the energy to get away again afterwards. The binding energy is the free atom's and the empty sheet's, less that of the deepest minimum that counts, which needn't lie on the path. A height is over the sheet's middle plane, as that lies about the atom. The solid metal is fcc Pd.", "empty_sheet": {"cell": "Hf16S30", "unstrained_lattice_constant_A": 3.633, "faces_are_alike": true, "widest_straight_channel_radius_to_the_nuclei_A": 2.2, "cell_moment_muB": {"r²SCAN+rVV10": 2.0, "HSE06+rVV10": 2.0, "rev-vdW-DF2": 2.0, "RPBE": 2.0}, "about_the_moments": "On the finer k-mesh r²SCAN+rVV10 gives the cell 1.78 μB, so these moments, and the splitting of any levels, come partly from the coarser one.", "highest_filled_and_lowest_empty_level_from_the_upper_vacuum_eV": {"r²SCAN+rVV10": [-5.05, -4.95], "HSE06+rVV10": [-5.07, -4.81]}, "about": "This is the lowest form that was found from starts near the plain cut. One whose atoms have hopped to other sites could be lower.", "largest_move_as_the_opening_relaxed_A": 0.38}, "free_atom_moment_muB": {"r²SCAN+rVV10": 0.0, "HSE06+rVV10": 0.0, "rev-vdW-DF2": 0.0, "RPBE": 0.0}, "outcome": "In r²SCAN+rVV10 the opening holds the atom 1.7 eV more tightly than the perfect sheet does, so getting away costs more than passing.", "energies": {"barrier_from_above_eV": {"r²SCAN+rVV10": 1.38, "HSE06+rVV10": 1.41, "rev-vdW-DF2": 1.31, "RPBE": 1.55}, "binding_energy_eV": {"r²SCAN+rVV10": 5.39, "HSE06+rVV10": 4.84, "rev-vdW-DF2": 4.98, "RPBE": 4.05}, "top_over_the_free_atom_eV": {"r²SCAN+rVV10": -4.01, "HSE06+rVV10": -3.44, "rev-vdW-DF2": -3.67, "RPBE": -2.5}, "deepest_minimum_over_the_solid_metal_eV": {"r²SCAN+rVV10": -0.95}, "top_over_the_solid_metal_eV": {"r²SCAN+rVV10": 0.43}, "deepest_minimum_over_an_adatom_on_the_perfect_sheet_eV": {"r²SCAN+rVV10": -1.71, "HSE06+rVV10": -1.58, "rev-vdW-DF2": -1.57, "RPBE": -1.54}, "top_over_an_adatom_on_the_perfect_sheet_eV": {"r²SCAN+rVV10": -0.34, "HSE06+rVV10": -0.18, "rev-vdW-DF2": -0.26, "RPBE": 0.01}}, "agreement": {"barrier_from_above": "The 4 functionals span 0.24 eV (17% of r²SCAN+rVV10's value), and agree on the sign.", "binding_energy": "The 4 functionals span 1.34 eV (25% of r²SCAN+rVV10's value), and agree on the sign.", "top_over_the_free_atom": "The 4 functionals span 1.51 eV (38% of r²SCAN+rVV10's value), and agree on the sign."}, "rates": {"about": "log₁₀ of the passages a second of an atom at the upper landing, by Arrhenius's law with an assumed, and not calculated, attempt frequency of 10¹³ per second. It leaves out getting away on the far side, and the atom's leaving by easier ways.", "at_100_C": {"r²SCAN+rVV10": -5.6, "HSE06+rVV10": -6.0, "rev-vdW-DF2": -4.7, "RPBE": -7.9, "spread_in_decades": 3.2}, "at_400_C": {"r²SCAN+rVV10": 2.7, "HSE06+rVV10": 2.4, "rev-vdW-DF2": 3.2, "RPBE": 1.4, "spread_in_decades": 1.8}}, "landing_from_above": {"height_A": 1.55, "nearest_neighbours_A": {"Hf": [2.63, 2.63, 2.7]}, "guest_hirshfeld_moment_muB": 0.0, "guest_bader_charge_e": -0.86, "largest_move_of_a_sheet_atom_A": 0.33, "cell_moment_muB": {"r²SCAN+rVV10": 0.0, "HSE06+rVV10": 0.0, "rev-vdW-DF2": 0.0, "RPBE": 0.0}, "highest_filled_and_lowest_empty_level_from_the_upper_vacuum_eV": {"r²SCAN+rVV10": [-4.97, -4.84], "HSE06+rVV10": [-5.0, -4.69]}}, "top_of_the_path": {"height_A": -0.2, "nearest_neighbours_A": {"Hf": [2.48, 2.48, 2.61]}, "guest_hirshfeld_moment_muB": 0.0, "guest_bader_charge_e": -0.83, "largest_move_of_a_sheet_atom_A": 0.24, "cell_moment_muB": {"r²SCAN+rVV10": 0.0, "HSE06+rVV10": 0.0, "rev-vdW-DF2": 0.0, "RPBE": 0.0}, "about_the_moments": "On the finer k-mesh r²SCAN+rVV10 gives the cell 0.22 μB, so these moments, and the splitting of any levels, come partly from the coarser one.", "highest_filled_and_lowest_empty_level_from_the_upper_vacuum_eV": {"r²SCAN+rVV10": [-5.15, -5.03], "HSE06+rVV10": [-5.19, -4.88]}, "energy_of_bending_the_sheet_alone_eV": 0.5}, "path": {"about": "From above to below, in r²SCAN+rVV10, without the finer mesh. Energies count from the landing from above, and the images' include the smearing's entropy.", "steps": [{"minimum_eV": 0.0, "height_A": 1.55, "nearest_neighbours_A": {"Hf": [2.63, 2.63, 2.7]}}, {"hop": "climbed", "top_eV": 1.46, "images_height_A": [1.55, 1.34, 1.17, 0.72, -0.2, -0.72, -1.27, -1.55], "images_eV": [0.0, 0.19, 0.33, 0.62, 1.46, 1.09, 0.22, 0.0], "images_cell_moment_muB": [0, 0, 0, 0, 0, 0, 0, 0]}, {"minimum_eV": 0.0, "height_A": -1.55, "nearest_neighbours_A": {"Hf": [2.63, 2.63, 2.7]}}], "crosses_this_far_from_the_axis_A": 0.9, "higher_paths_tops_eV": [1.96]}, "structures": {"about": "Cartesian positions in Å, from r²SCAN+rVV10, of the guest and of 24 of the sheet's atoms about its way.", "cell": [[14.533, 0.0, 0.0], [-7.267, 12.586, 0.0], [0.0, 0.0, 17.0]], "empty": ["Hf -1.06 1.83 0.00", "Hf -2.77 4.80 0.00", "S -0.89 3.70 1.48", "S -2.76 2.62 -1.48", "Hf 2.77 -4.80 0.00", "Hf 1.06 -1.83 0.00", "S 2.75 -2.62 1.48", "S 0.89 -3.70 -1.48", "Hf 2.98 1.72 -0.24", "S 4.49 0.56 1.36", "S 2.60 -0.50 -1.38", "Hf 0.92 4.74 -0.04", "S 2.73 3.61 1.36", "S 0.87 2.50 -1.38", "Hf 4.57 -1.57 -0.05", "S -4.68 -2.70 1.57", "Hf -4.57 1.57 0.05", "S -2.60 0.50 1.38", "S -4.49 -0.56 -1.36", "Hf -0.92 -4.74 0.05", "S 0.92 -5.75 1.47", "Hf -2.97 -1.72 0.24", "S -0.87 -2.50 1.38", "S -2.73 -3.61 -1.36"], "landing_from_above": ["Pd 0.87 0.50 1.55", "Hf -0.89 1.84 0.12", "Hf -2.77 4.78 -0.05", "S -0.89 3.77 1.51", "S -2.70 2.60 -1.40", "Hf 2.75 -4.79 -0.05", "Hf 1.15 -1.69 0.12", "S 2.82 -2.66 1.50", "S 0.90 -3.64 -1.40", "Hf 2.72 1.57 -0.10", "S 4.50 0.51 1.39", "S 2.68 -0.55 -1.47", "Hf 0.94 4.78 -0.08", "S 2.69 3.64 1.39", "S 0.86 2.60 -1.47", "Hf 4.61 -1.57 -0.08", "S -4.69 -2.71 1.60", "Hf -4.55 1.57 0.03", "S -2.59 0.49 1.38", "S -4.47 -0.56 -1.35", "Hf -0.91 -4.72 0.03", "S 0.92 -5.76 1.45", "Hf -3.00 -1.73 0.27", "S -0.87 -2.49 1.38", "S -2.72 -3.59 -1.35"], "top_of_the_path": ["Pd -0.76 -0.44 -0.22", "Hf -1.08 2.02 -0.13", "Hf -2.79 4.83 0.03", "S -0.89 3.77 1.51", "S -2.88 2.74 -1.53", "Hf 2.79 -4.83 0.03", "Hf 1.21 -1.95 -0.13", "S 2.82 -2.66 1.51", "S 0.93 -3.87 -1.53", "Hf 2.91 1.68 -0.31", "S 4.44 0.57 1.34", "S 2.73 -0.54 -1.47", "Hf 0.93 4.78 -0.03", "S 2.71 3.56 1.34", "S 0.89 2.64 -1.47", "Hf 4.61 -1.59 -0.03", "S -4.69 -2.71 1.64", "Hf -4.57 1.57 0.01", "S -2.67 0.61 1.36", "S -4.50 -0.58 -1.34", "Hf -0.93 -4.74 0.01", "S 0.91 -5.77 1.46", "Hf -2.98 -1.72 0.29", "S -0.80 -2.62 1.36", "S -2.76 -3.61 -1.34"]}, "run_times": ["relaxation with r²SCAN+rVV10 in our DFT code (3 atoms): 8 s on 8 vCPUs (AMD EPYC).", "starting structures, relaxed by the learned potential PET-MAD-S 1.6 (46 atoms): 45 s on 4 vCPUs (AMD EPYC).", "r²SCAN+rVV10 relaxations in our DFT code, with searches for lower electronic states, 20 runs (46 to 47 atoms): 93 to 911 s each on 16 vCPUs (AMD EPYC).", "a search for resting places and paths, by the learned potential PET-MAD-S 1.6 (47 atoms): 295 s on 8 vCPUs (AMD EPYC).", "r²SCAN+rVV10 climbing elastic band in our DFT code, with a search for lower electronic states at its top, 3 runs (47 atoms): 176 to 215 s each on 16 vCPUs (AMD EPYC).", "single points in our DFT code, with searches for lower electronic states, by r²SCAN+rVV10, rev-vdW-DF2, RPBE, 4 runs (1 to 47 atoms): 144 to 845 s each on 16 vCPUs (AMD EPYC, Intel Xeon).", "HSE06+rVV10 single point in our DFT code, started from r²SCAN+rVV10's, with searches for lower electronic states, 4 runs (1 to 47 atoms): 21 to 40 s each on one H200.", "single points in our DFT code, with searches for lower electronic states, by r²SCAN+rVV10 (46 atoms): 169 s on 16 vCPUs (AMD EPYC).", "r²SCAN+rVV10 relaxation of the solid metal in our DFT code (1 atoms): 17 s on 8 vCPUs (AMD EPYC)."]}